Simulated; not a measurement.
{"formula": "C8H5CrNO3", "space_group": "P2_1/c", "property": "orbital make-up of the electronic states", "method": {"name": "r²SCAN+rVV10, with Löwdin's projections of the states", "program": "our DFT code", "known_error": "In our tests on 61 crystals, our DFT code and VASP agreed within 0.05 eV on a centre and 1 point on a share nine times in ten, but another choice of orbitals often changes a share by 10 to 60% of itself, and typically moves a centre by 0.1 eV, or by 0.3 for an early metal's d and 0.7 for a metal's p."}, "notes": ["Our DFT code projects the states on free atoms' orbitals, made orthogonal by Löwdin's method, and our own script averages over energy, so counts and shares are approximate.", "A shell's centre is the mean energy of the middle 80% of its filled states, over all its element's atoms, and its marks are the means around their 10% and 90% points. Its count includes its share of the bonds, so a formally empty shell has one too.", "Energies are from the valence-band top, and states are counted down to −12 eV. A shell may have gaps between its marks, so its centre is a mean and needn't be a level. Weight in a distant band can pull a mark far out, and the centre too.", "The shares of the highest filled and the lowest empty state are means over any states that are degenerate with them. Those within 0.3 eV can differ, since a flatter band nearby can outweigh that state.", "The rest of the states lies in shells that aren't named, such as most elements' outer s, or in no orbital, as between the atoms. Most metals' empty p shells aren't projected on, so their neighbours' counts and shares take in part of that weight.", "The remaining notes are on the crystal's structure and ground state.", "In a crystal of molecules, the gap in r²SCAN+rVV10 was typically 35 to 45% narrower than by G₀W₀ in our tests."], "caution": "Some of these results are doubtful; see the notes after them.", "structure": {"cell": {"a": 10.511, "b": 7.438, "c": 10.774, "beta": 112.47}, "sites": [["N", "4e", 0.1529, 0.2294, 0.2518], ["H", "4e", 0.0145, 0.5406, 0.3949], ["H", "4e", 0.0303, 0.6262, 0.8189], ["H", "4e", 0.2382, 0.0161, 0.091], ["H", "4e", 0.3434, 0.1043, 0.3436], ["H", "4e", 0.4017, 0.253, 0.5657], ["Cr", "4e", 0.261, 0.0144, 0.8207], ["C", "4e", 0.0633, 0.1492, 0.7685], ["C", "4e", 0.0882, 0.0574, 0.8894], ["C", "4e", 0.1833, 0.6119, 0.1644], ["C", "4e", 0.213, 0.0901, 0.9985], ["C", "4e", 0.2722, 0.1984, 0.359], ["C", "4e", 0.305, 0.2177, 0.9847], ["C", "4e", 0.3318, 0.6915, 0.4133], ["C", "4e", 0.4163, 0.0354, 0.7846], ["O", "4e", 0.1321, 0.6891, 0.0642], ["O", "4e", 0.3782, 0.6802, 0.9749], ["O", "4e", 0.4852, 0.5492, 0.7386]], "relaxed_in": "r²SCAN+rVV10", "starting_structure": "a measured one from the Crystallography Open Database"}, "values": {"filled_shells": {"N 2p": {"electrons_per_atom": 3.6, "centre_eV": -4.49, "lower_mark_eV": -10.2, "upper_mark_eV": -1.4}, "H 1s": {"electrons_per_atom": 0.7, "centre_eV": -6.83, "lower_mark_eV": -11.0, "upper_mark_eV": -3.8}, "Cr 3d": {"electrons_per_atom": 5.2, "centre_eV": -1.33, "lower_mark_eV": -5.8, "upper_mark_eV": 0.0}, "C 2p": {"electrons_per_atom": 2.6, "centre_eV": -5.72, "lower_mark_eV": -9.8, "upper_mark_eV": -2.3}, "O 2p": {"electrons_per_atom": 4.5, "centre_eV": -5.95, "lower_mark_eV": -8.7, "upper_mark_eV": -2.8}}, "shares_within_0.3_eV_of_the_valence_band_top_percent": {"Cr 3d": 58, "C 2p": 19, "O 2p": 18, "N 2p": 3, "the rest": 2}, "shares_within_0.3_eV_of_the_conduction_band_bottom_percent": {"C 2p": 60, "N 2p": 24, "O 2p": 8, "Cr 3d": 5, "the rest": 4}, "shares_of_the_highest_filled_state_percent": {"Cr 3d": 60, "C 2p": 18, "O 2p": 17, "N 2p": 2, "the rest": 2}, "shares_of_the_lowest_empty_state_percent": {"C 2p": 60, "N 2p": 23, "O 2p": 8, "Cr 3d": 5, "the rest": 4}}, "ground_state": {"method": "r²SCAN+rVV10", "program": "our DFT code", "energy_above_hull_meV_per_atom": 422, "magnetic_order": "none"}, "notes_on_the_results": {"notes": ["What a shell has below the lowest energy that is counted, as in the 2s bands of N, O and F, is left out, so its count can be short. That limit may run through a band here, so the marks and centres of N 2p and H 1s may depend on it.", "The remaining notes are on the crystal's structure and ground state.", "Its volume ends 8% smaller than in the measured structure from which it began. The calculation leaves out thermal and zero-point expansion."]}, "run_times": {"this_property": ["Our DFT code, r²SCAN+rVV10 single point with density of states (72 atoms, 36 k-points, 288-point k-mesh for the density of states): 2.2 min on 16 vCPUs (AMD EPYC)."]}}